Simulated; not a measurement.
{"formula": "Sc6CP2", "space_group": "P2_1/c", "property": "orbital make-up of the electronic states", "method": {"name": "r²SCAN, with Löwdin's projections of the states", "program": "our DFT code", "known_error": "In our tests on 61 crystals, our DFT code and VASP agreed within 0.05 eV on a centre and 1 point on a share nine times in ten, but another choice of orbitals often changes a share by 10 to 60% of itself, and typically moves a centre by 0.1 eV, or by 0.3 for an early metal's d and 0.7 for a metal's p."}, "notes": ["Our DFT code projects the states on free atoms' orbitals, made orthogonal by Löwdin's method, and our own script averages over energy, so counts and shares are approximate.", "A shell's centre is the mean energy of the middle 80% of its filled states, over all its element's atoms, and its marks are the means around their 10% and 90% points. Its count includes its share of the bonds, so a formally empty shell has one too.", "Energies are from the Fermi level, and states are counted down to −17 eV. A shell may have gaps between its marks, so its centre is a mean and needn't be a level. Weight in a distant band can pull a mark far out, and the centre too.", "Densities of states are of both spins, and are converged to about 5%, except beside narrow peaks and in dips. Those at the Fermi level are averaged over about 0.1 eV, so beside a steep edge they take in its tail.", "The rest of the states lies in shells that aren't named, such as most elements' outer s, or in no orbital, as between the atoms. Most metals' empty p shells aren't projected on, so their neighbours' counts and shares take in part of that weight.", "The d shell of Sc is wide enough to take in part of the neighbours' states, so its weight in the filled states and at the Fermi level can be too high."], "caution": "The crystal's structure or ground state is in some doubt; see the notes after the results.", "values": {"filled_shells": {"Sc 3d": {"electrons_per_atom": 1.9, "centre_eV": -1.92, "lower_mark_eV": null, "upper_mark_eV": -0.3}, "C 2p": {"electrons_per_atom": 3.5, "centre_eV": -2.69, "lower_mark_eV": -4.3, "upper_mark_eV": -1.8}, "P 3p": {"electrons_per_atom": 4.1, "centre_eV": -3.79, "lower_mark_eV": -4.8, "upper_mark_eV": -2.4}}, "states_at_the_fermi_level_per_eV_per_atom": 0.52, "mean_states_per_eV_per_atom_in_ranges_from_the_fermi_level": {"−1.5 to 0 eV": 0.59, "−0.3 to 0 eV": 0.46, "0 to 0.3 eV": 0.79, "0 to 1.5 eV": 0.8}, "shares_at_the_fermi_level_percent": {"Sc 3d": 85, "P 3p": 2, "C 2p": 2, "the rest": 11}, "states_at_the_fermi_level_per_eV_per_atom_of_its_element": {"Sc 3d": 0.67, "C 2p": 0.076, "P 3p": 0.047}}, "structure": {"cell": {"a": 5.788, "b": 6.826, "c": 10.107, "beta": 122.73}, "sites": [["Sc", "4e", 0.118, 0.0332, 0.2496], ["Sc", "4e", 0.2011, 0.6965, 0.0552], ["Sc", "4e", 0.3786, 0.1693, 0.0543], ["C", "2a", 0, 0, 0], ["P", "4e", 0.3148, 0.1167, 0.7528]], "relaxed_in": "r²SCAN", "starting_structure": "a calculated one from the Alexandria database"}, "ground_state": {"method": "r²SCAN", "program": "our DFT code", "energy_above_hull_meV_per_atom": 0, "magnetic_order": "ferromagnetic", "kind_of_order_is_decided_in_this_method": false}, "notes_on_the_results": {"notes": ["Part of Sc 3d lies far down, among the s bands, which pull its lower mark down to −6.2 eV, so that isn't given as a value.", "Within 1.5 eV of the Fermi level the density of states, per eV and atom and averaged over about 0.1 eV, is highest (1.03) at −0.75 eV. It stays above half of that from −1.08 to −0.23 eV. Within 1.5 eV of the Fermi level it is lowest (0.060) at the lower end of that range.", "The remaining notes are on the crystal's structure and ground state.", "DFT often gives a metal weak moments that the real one lacks, so this one's may not be real."]}, "run_times": {"this_property": ["Our DFT code, r²SCAN single point with density of states (18 atoms, 120 k-points, 960-point k-mesh for the density of states, spin-polarised): 2.8 min on 16 vCPUs (AMD EPYC)."]}}